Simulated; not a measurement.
{"formula": "C27H18Br2", "space_group": "C2", "property": "spin–orbit splittings at the band edges", "method": {"name": "r²SCAN with spin–orbit coupling", "program": "dft", "known_error": "In our tests on 11 semiconductors with no atom heavier than tellurium, r²SCAN's split-off energies were typically 5% under the measured ones (in Carrier and Wei, arXiv:cond-mat/0403409), while its gaps are usually too narrow, and its spin splittings have had only one test against measurement (Sakano et al., arXiv:1205.3005)."}, "notes": ["The bands, and so the gap, were made self-consistent with spin–orbit coupling, with no atom moved.", "Coordinates of k are in the reciprocal axes of the conventional cell.", "The remaining notes are on the crystal's structure and ground state.", "In a crystal of molecules, the gap in r²SCAN+rVV10 was typically 35 to 45% narrower than by G₀W₀ in our tests."], "structure": {"cell": {"a": 14.291, "b": 7.657, "c": 10.211, "beta": 106.8}, "sites": [["C", "2a", 0, 0, 0], ["C", "4c", 0.0159, 0.7046, 0.8012], ["C", "4c", 0.0138, 0.8785, 0.2224], ["C", "4c", 0.0187, 0.5765, 0.2971], ["C", "4c", 0.0264, 0.0096, 0.8874], ["C", "4c", 0.0801, 0.9184, 0.3485], ["C", "4c", 0.0846, 0.6207, 0.422], ["C", "4c", 0.0989, 0.1406, 0.8726], ["C", "4c", 0.1155, 0.7926, 0.4483], ["C", "4c", 0.1299, 0.2723, 0.9711], ["C", "4c", 0.1378, 0.1362, 0.7619], ["C", "4c", 0.1992, 0.3936, 0.9603], ["C", "4c", 0.2076, 0.258, 0.7517], ["C", "4c", 0.2388, 0.3866, 0.8507], ["H", "4c", 0.0065, 0.4432, 0.7239], ["H", "4c", 0.0677, 0.6717, 0.8986], ["H", "4c", 0.0992, 0.2787, 0.0566], ["H", "4c", 0.1117, 0.5226, 0.5004], ["H", "4c", 0.1139, 0.0365, 0.684], ["H", "4c", 0.1675, 0.8279, 0.5448], ["H", "4c", 0.2069, 0.9816, 0.1575], ["H", "4c", 0.2222, 0.4947, 0.0372], ["H", "4c", 0.2381, 0.2512, 0.6662], ["Br", "4c", 0.1282, 0.1506, 0.3835]], "relaxed_in": "r²SCAN+rVV10", "starting_structure": "a measured one from the Crystallography Open Database"}, "values": {"r²SCAN_gap_without_the_coupling_eV": 3.33, "r²SCAN_gap_with_the_coupling_eV": 3.33, "valence_top_at": "near k = (0.5, 0, −0.08)", "conduction_bottom_at": "Γ", "valence_spin_splitting_meV": 1, "conduction_spin_splitting_meV": 0, "conduction_spin_splitting_coefficient_α_eV_Å": "under 0.05"}, "ground_state": {"method": "r²SCAN+rVV10", "program": "dft", "energy_above_hull_meV_per_atom": 206, "magnetic_order": "none"}, "notes_on_the_results": {"notes": ["Without the coupling, neither edge is a threefold level that lies clear of the other bands, so no split-off energy is given.", "Spins at the valence edge: the band's two branches lie 1.2 meV apart. The edge is a valley away from the k-points at which time reversal makes them meet, so it has no linear coefficient.", "Spins at the conduction edge: the band's two branches lie within 1 meV of each other. Near Γ they have no splitting that is linear in k, or one with a coefficient under 0.05 eV Å. The fit gives about 0.008, which is too small to be resolved here."]}, "run_times": {"this_property": ["r²SCAN single point (47 atoms, 18 k-points): 22 s on 4 vCPUs (AMD EPYC).", "r²SCAN single point (47 atoms, 72 k-points): 13 s on 16 vCPUs (AMD EPYC).", "r²SCAN single point with band energies, 3 runs (47 atoms, 18 k-points): from 9 s (bands at 10 k-points) to 21 s (bands at 60 k-points) on 16 vCPUs (AMD EPYC), summing to 44 s.", "r²SCAN+SOC single point with band energies (47 atoms, 18 k-points, with a search for the band edges over many further k-points): 74 s on 16 vCPUs (AMD EPYC).", "Together these used 36 vCPU-minutes."]}}